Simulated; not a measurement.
{"formula": "YAgAuZn", "space_group": "F-43m", "property": "plasma frequency and Fermi velocity", "method": {"name": "r²SCAN", "program": "The DFT code and BoltzTraP2 26.3.1", "known_error": "In our tests on 28 metals, its plasma frequencies missed the measured ones by 13% in the median and were mostly too high, most of all in the magnets Fe and FeSn, at 1.7 and 2.6 times the measured."}, "notes": ["BoltzTraP2 interpolated the bands from 220 irreducible k-points. The sums over the Fermi surface are at 300 K, without spin–orbit coupling. The plasma frequency is Drude's, unscreened. All electrons are taken to have one mean free path λ, which isn't calculated. Correlations that make electrons heavier are left out."], "values": {"plasma_frequency_eV": 5.75, "rms_fermi_velocity_1e5_m_per_s": 6.26, "resistivity_times_mean_free_path_1e-16_ohm_m2": 10.1}, "structure": {"cell": {"a": 6.775}, "sites": [["Y", "4a", 0, 0, 0], ["Ag", "4b", 0.5, 0.5, 0.5], ["Au", "4c", 0.25, 0.25, 0.25], ["Zn", "4d", 0.75, 0.75, 0.75]], "relaxed_in": "r²SCAN", "starting_structure": "a calculated one from the Open Quantum Materials Database"}, "ground_state": {"method": "r²SCAN", "program": "dft", "energy_above_hull_meV_per_atom": 129, "magnetic_order": "none"}, "notes_on_the_results": {"notes": ["On their own k-mesh, these sums have 0.63 states per eV and atom at the Fermi level."]}, "run_times": {"this_property": ["r²SCAN single point with band energies, 5 runs (4 atoms, 8×8×8 k-mesh): from 10 s (bands at 45 k-points) to 38 s (bands at 320 k-points) on 4 vCPUs (Intel Xeon), summing to 1.8 min.", "BoltzTraP2, band interpolation and Boltzmann transport, 3 runs (4 atoms, 4 bands): from 10 s (45 irreducible k-points) to 11 s (220 irreducible k-points) on 4 vCPUs (Intel Xeon), summing to 32 s.", "Together these used 9.3 vCPU-minutes."]}}